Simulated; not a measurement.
{"film": "amorphous Ga–Zn oxide (Ga:Zn = 1:5)", "defect": "an oxygen vacancy", "method": "Plane-wave PAW DFT in VASP 6.6.1, with the potentials In_d, Ga_d_GW, Zn, O and H, at 450 eV, in a periodic amorphous cell of about 72 metal atoms, made self-consistent at the one k-point (¼, ¼, ¼). Each run begins with a rough one in PBEsol, which in a charged cell gives a BRMIX warning, as it starts from neutral atoms. Every run is a single point at a structure that r²SCAN relaxed in our DFT code, in a cell that a learned potential had quenched. A defect's structure is a minimum from a search about one site. It needn't be the lowest there, nor its charge the stable one. The cell has one defect for about 100 O, and a uniform background cancels any charge. Its O are matched to the perfect film's by the least movement, which also names any vacant site, and a distance from the defect is from the nearest of that site and its H. r²SCAN and LAK are meta-GGAs, and HSE06 is a screened hybrid. A shift is a core electron's binding energy, as XPS sees it, less its element's mean in the perfect cell. An initial-state shift has no hole, and is that of the depth of r²SCAN's 1s level, for the metals too. A shift with the hole comes from the cost in total energy of taking an electron from one atom's O 1s, In 3d, Ga 2p or Zn 2p shell and out of the cell, while the valence electrons relax, without spin, and the atoms and the other core electrons are held. That cost less the 1s level's depth is set against its mean over eight O, or two atoms of that metal, drawn at random from the perfect cell, and the difference is added to the initial-state shift. A defect's cell is aligned with the perfect one on the levels of the half of the atoms that lie furthest from the defect. The atoms described are any hydroxyl's O, the nearest metal to any H on metal and, where electrons are trapped, the nearby metal or pair of metals whose spheres gain most s electrons in r²SCAN. Beside an H, those must also match the metals that hold the electrons in our DFT code. If that leaves no O or no metal, the most changed one is added, which is that within 4 Å whose 1s level the defect moves most, up or down. In, Ga and Zn count as bonded to O within 2.65, 2.35 and 2.5 Å, and to H within 2.45, 2.2 and 2.25, and H to O within 1.3.", "film's_making": "The film is modelled by 7 cubic, periodic and stoichiometric cells of 150 atoms, with no surface and no hydrogen of their own. A learned potential cooled each from a melt, at 30 K/ps from 1,900 to 700 K, at no pressure. Most compositions were cooled more slowly, but those like this one then tend to crystallise. 1 more of this film's cells was dropped for beginning to crystallise. r²SCAN relaxed the cells to zero pressure, though a cube keeps a shear stress of about 1 GPa, and aged them: it put a vacancy (neutral, and +2) or a proton at each O, or a hydride beside each metal atom, relaxed, undid that and relaxed again, and kept any form that was over 0.04 eV lower with no O–O or metal–metal bond. A wider search can still find lower ones. A sputtered or ALD film isn't made so, and its structure may differ.", "known_errors": "An initial-state shift can have the wrong sign beside a defect: in our first 450 or so defects, r²SCAN's hole added 0.4 to 1.0 eV at a hydroxyl, and took 0.3 to 1.0 eV from a metal with trapped electrons, 0.2 ± 0.1 from a hydride's metal and 0.1 ± 0.2 from an O beside a vacancy. Beside a charged defect that was alone, with no free carriers, the shifts would be roughly 0.2 eV higher for each positive charge and lower for each negative one, which can be 100% of them, and that isn't added. The few drawn atoms leave the zero of the shifts with a hole unsure by about 0.04 eV, or 8% of a shift of 0.5 eV. In five defects' cells, a cutoff of 600 eV or four k-points moved r²SCAN's shifts by at most 0.01 eV, or 2% of their mean size. Between gases, such shifts were within about 5% of those of PySCF with all electrons, though each metal had only two or three gases. No larger cell was tried, and no second code has repeated a film.", "lab_check": "Against hydroxyls' measured O 1s shifts in eight crystalline hydroxides and oxyhydroxides, r²SCAN's were 14% (0.16 eV) off on average, mostly too small, which passes our bar of 25%. LAK's and HSE06's were 12% off. In amorphous InGaZnO₄, ZnGa₂O₄ and ZnAl₂O₄, seven separations of O 1s from a metal's line, less the same in that metal's own oxide, were 92% (0.23 eV) off in r²SCAN, which misses that bar, though the sources themselves scatter by 0.1 to 0.3 eV. The shifts of metal–metal bonds in GaSe and InSe had the right sign and were 33% too small, but are too few for a test. No shift at a vacancy or a hydride was checked.", "series": "XPS shifts: oxygen vacancies in amorphous Ga–Zn oxide (Ga:Zn = 1:5)", "cell": {"name": "cell 6, site 100", "atoms_with_no_defect": "Ga12 Zn60 O78", "side_Å": 12.24, "film's_density_g/cm³": 5.27}, "charge": "0", "metals_about_the_vacant_site_in_the_perfect_film": "GaZn3", "atoms_within_4_Å_of_the_defect_or_described_below,_by_their_numbers_in_this_cell,_xyz_in_Å": "the vacant site: 0.00 0.00 0.00; Ga 3: -1.41 -0.27 -0.16; Zn 22: -0.13 1.19 1.25; Zn 30: 1.14 -1.28 0.93; O 145: 2.17 -0.48 -0.49; Zn 51: 0.87 -0.86 -1.94; O 139: -1.16 -1.52 -1.58; O 85: -2.53 1.06 -0.82; O 133: -0.11 -2.67 1.21; O 130: 1.75 1.53 1.80; O 148: -2.68 -0.98 1.06; O 120: -0.51 3.07 0.62; Zn 55: 3.23 0.74 0.72; Zn 40: -1.46 2.89 -1.18; O 121: -1.36 1.53 2.91; O 111: 1.78 -1.13 2.94; O 84: -0.07 2.55 -2.56; O 140: 0.25 -0.27 -3.67; Zn 25: -2.01 -2.80 1.33; Zn 43: -2.51 -0.15 2.89; Zn 63: -1.54 -0.91 -3.44; Ga 6: 1.81 0.66 3.44", "atoms": [{"line": "O 1s of atom 139", "is": "the most changed O within 4 Å", "neighbours_(and_how_many_O_each_metal_has)": "Ga at 1.91 Å (3 O), Zn at 2.00 Å (4 O), Zn at 2.00 Å (4 O), Zn at 2.17 Å (4 O)", "from_the_defect_Å": 2.48, "in_the_perfect_film": "Ga at 1.81 Å (4 O), Zn at 1.90 Å (4 O), Zn at 1.92 Å (4 O)", "moved_from_there_Å": 0.62, "initial-state_shift_in_r²SCAN_eV": 0.35, "of_which_the_change_from_the_perfect_film_eV": 0.71, "shift_with_the_hole_eV": {"r²SCAN": 0.22, "LAK": 0.22, "HSE06": 0.22}}, {"line": "Zn 2p of atom 22", "is": "a metal with a share of the trapped electrons", "neighbours": "O at 1.99, 2.01 and 2.09 Å; nearest metal Ga at 2.40 Å", "from_the_defect_Å": 1.73, "in_the_perfect_film": "O at 1.93, 1.94, 1.98 and 2.07 Å; nearest metal Zn at 2.81 Å", "moved_from_there_Å": 0.31, "s_electrons_gained_in_r²SCAN": 0.09, "initial-state_shift_in_r²SCAN_eV": 0.74, "of_which_the_change_from_the_perfect_film_eV": 0.86, "shift_with_the_hole_eV": {"r²SCAN": 0.02, "LAK": -0.01, "HSE06": -0.07}}, {"line": "Ga 2p of atom 3", "is": "a metal with a share of the trapped electrons", "neighbours": "O at 1.86, 1.90 and 1.91 Å; nearest metal Zn at 2.40 Å", "from_the_defect_Å": 1.45, "in_the_perfect_film": "O at 1.81, 1.82, 1.84 and 1.85 Å; nearest metal Zn at 2.85 Å", "moved_from_there_Å": 0.43, "s_electrons_gained_in_r²SCAN": 0.08, "initial-state_shift_in_r²SCAN_eV": -0.1, "of_which_the_change_from_the_perfect_film_eV": 0.46, "shift_with_the_hole_eV": {"r²SCAN": -0.6, "LAK": -0.61, "HSE06": -0.66}}], "other_atoms_within_4_Å": {"columns": "the atom (and its neighbours), its distance from the defect in Å, its initial-state shift in r²SCAN, and the change in that from the perfect film, in eV", "rows": ["Zn 30 (4 O, was 5 O) 1.95 0.46 0.63", "O 145 (Zn4) 2.28 0.21 0.56", "Zn 51 (4 O) 2.30 0.36 0.22", "O 85 (GaZn3) 2.87 -0.49 -0.20", "O 133 (GaZn2) 2.93 -0.45 0.05", "O 130 (GaZn3, was GaZn2) 2.94 0.27 0.47", "O 148 (GaZn3) 3.04 -0.14 -0.02", "O 120 (Zn4) 3.17 0.17 -0.19", "Zn 55 (4 O) 3.39 0.03 0.42", "Zn 40 (5 O) 3.44 -0.54 -0.09", "O 121 (GaZn3) 3.56 -0.02 -0.15", "O 111 (GaZn3) 3.61 0.48 -0.01", "O 84 (GaZn2) 3.61 -0.13 0.05", "O 140 (GaZn3, was GaZn2) 3.69 -0.01 0.21", "Zn 25 (4 O) 3.69 -0.24 -0.04", "Zn 43 (4 O) 3.83 0.14 -0.04", "Zn 63 (4 O) 3.88 0.05 0.35", "Ga 6 (4 O) 3.95 0.11 0.19"]}, "initial-state_shifts_in_r²SCAN_of_the_cell's_77_O": {"mean_change_from_the_perfect_film_of_the_11_within_4_Å_eV": 0.14, "greatest_eV": {"here": 0.96, "at_the_same_sites_in_the_perfect_film": 0.97}, "number_over_+0.8_eV": {"here": 1, "at_the_same_sites_in_the_perfect_film": 1}}, "mean_seconds_for_one_hole_on_16_vCPUs,_with_the_last_two_starting_from_r²SCAN's_orbitals": {"the start in PBEsol": 181, "r²SCAN": 260, "LAK": 430, "HSE06": 2188}, "run_times": ["r²SCAN ground state, with core levels and field gradients, in VASP, 2 runs (149 to 150 atoms): 307 to 452 s each on 16 vCPUs (AMD EPYC).", "single points with a core hole in r²SCAN, then LAK, then HSE06, in VASP, 3 runs (149 atoms): 2,181 to 3,580 s each on 16 vCPUs (AMD EPYC, Intel Xeon).", "LAK ground state, with core levels and field gradients, in VASP (149 atoms): 285 s on 16 vCPUs (AMD EPYC).", "HSE06 ground state, with core levels and field gradients, in VASP (149 atoms): 2,520 s on 16 vCPUs (AMD EPYC)."]}